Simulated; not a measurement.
{"formula": "Sr2Ag3Au2", "space_group": "C2/m", "property": "relaxed structure and formation energy", "method": {"name": "r²SCAN", "program": "dft", "known_error": "On alloys and other crystals with few anions or none in our tests, it missed measured formation enthalpies by 0.05 eV per atom and volumes by 1.5% on average. Its competing phases and elements may have used any of our builds. Put on one zero, their energies agreed within 0.13 meV per atom in nine of ten, but about one magnetic run in fifty ended in another state."}, "notes": ["A learned potential took the relaxation's first steps, and DFT finished it. No distortion of lower symmetry was looked for, except any that an order of spins or orbitals brings, so the crystal may be unstable against one.", "The values with spin–orbit coupling rest on a further run, with no atom moved. All the others leave it out.", "The hull is built from a list of measured and predicted phases of these elements, in the same method. Most of those were relaxed by a learned potential and then loosely by DFT, which in a few left the potential's cell as it was.", "In our tests the cohesive energies of 22 transition metals missed by 0.4 eV per atom on average, and a compound carries its elements' errors in proportion.", "The states at the Fermi level are averaged over about 0.1 eV.", "A label such as Ag1 counts that element's sites, in the structure's order.", "The formation energy is relative to fcc Sr (ferromagnetic in r²SCAN, unlike the real metal; the moments lower that metal by about 8 meV per Sr atom), fcc Ag and fcc Au.", "Our list of phases has no other structure of this formula, so none was compared."], "values": {"formation_energy_eV_per_atom": -0.458, "energy_above_hull_meV_per_atom": 37, "cohesive_energy_eV_per_atom": 3.18, "band_gap_eV": 0.0, "states_at_fermi_level_per_eV_per_atom": 0.31, "unenhanced_sommerfeld_coefficient_mJ_per_K2_per_mol_of_atoms": 0.74, "density_g_per_cm3": 8.9, "volume_Å3_per_atom": 23.8, "magnetic_order": "none", "formation_energy_with_spin_orbit_eV_per_atom": -0.453, "band_gap_with_spin_orbit_eV": 0.0, "states_at_fermi_level_with_spin_orbit_per_eV_per_atom": 0.32, "dimensions_of_bonding": 3, "is_polar": false, "nearest_neighbours_Å": {"Ag–Au": 2.85, "Ag–Ag": 2.86, "Sr–Au": 3.14}, "neighbours": {"Sr": "4 Au (1 at 3.14, 2 at 3.19 and 1 at 3.22 Å) and 8 Ag at 3.30 to 3.63 Å", "Ag1": "2 Ag at 2.89 Å, 4 Au at 2.96 Å and 6 Sr (4 at 3.47 and 2 at 3.63 Å)", "Ag2": "3 Au (2 at 2.85 and 1 at 2.91 Å), 2 Ag at 2.86 and 2.89 Å and 5 Sr (2 at 3.30, 1 at 3.41 and 2 at 3.45 Å)", "Au": "5 Ag (2 at 2.85, 1 at 2.91 and 2 at 2.96 Å) and 4 Sr (1 at 3.14, 2 at 3.19 and 1 at 3.22 Å)"}, "shortest_distances_of_other_pairs_Å": {"Au–Au": 3.71, "Sr–Sr": 4.0}, "lowest_mixture_of_other_formulas": [{"formula": "Sr4Ag3Au5", "space_group": "Pm", "share_of_atoms": 0.571, "formation_energy_eV_per_atom": -0.631, "structure_is_by_analogy": true}, {"formula": "SrAg5", "space_group": "P6/mmm", "share_of_atoms": 0.286, "formation_energy_eV_per_atom": -0.181, "structure_is_from": "the Materials Project"}, {"formula": "SrAgAu", "space_group": "Pnma", "share_of_atoms": 0.143, "formation_energy_eV_per_atom": -0.576, "structure_is_by_analogy": true}], "energy_above_that_mixture_meV_per_atom": 37}, "structure": {"cell": {"a": 10.669, "b": 4.626, "c": 7.171, "beta": 109.7}, "sites": [["Sr", "4i", 0.3595, 0, 0.232], ["Ag", "2a", 0, 0, 0], ["Ag", "4i", 0.1092, 0, 0.4272], ["Au", "4i", 0.3482, 0, 0.7771]], "relaxed_in": "r²SCAN", "before_relaxation": {"source": "a calculated one from the Alexandria database", "space_group": "C2/m", "cell": {"a": 10.706, "b": 4.656, "c": 7.313, "beta": 109.83}, "sites": [["Sr", "4i", 0.36, 0, 0.2327], ["Ag", "2a", 0, 0, 0], ["Ag", "4i", 0.112, 0, 0.4286], ["Au", "4i", 0.3487, 0, 0.7821]]}}, "notes_on_the_results": {"notes": ["No lower state came from starting with parallel spins."]}, "run_times": {"relaxation_and_ground_state": ["The learned potential PET-MAD, first guess at the structure, which DFT may not use (7 atoms): 17 s on 4 vCPUs (AMD EPYC).", "r²SCAN single point, 5 runs (7 atoms): from 10 s (60 k-points, spin-polarised) to 32 s (525 k-points) on 4 vCPUs (AMD EPYC), summing to 97 s.", "r²SCAN relaxation, 2 runs (7 atoms): 14 s (240 k-points, 5 steps) and 16 s (525 k-points, 4 steps) on 16 vCPUs (AMD EPYC).", "r²SCAN single point with band energies (7 atoms, 288 k-points, bands at 386 k-points): 19 s on 16 vCPUs (AMD EPYC).", "r²SCAN single point with density of states (7 atoms, 108 k-points, 864-point k-mesh for the density of states): 11 s on 16 vCPUs (AMD EPYC).", "r²SCAN+SOC single point with density of states (7 atoms, 108 k-points, 864-point k-mesh for the density of states): 28 s on 16 vCPUs (AMD EPYC).", "Together these used 31 vCPU-minutes."]}}